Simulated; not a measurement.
{"material": "amorphous Zr₀.₉Si₀.₁O₂ on Ga₂AsP", "family": "amorphous insulators on silicon, germanium and other cubic channels", "design": {"channel": "Ga2AsP", "host": "Zr", "guest": "Si", "share": 0.1, "nitrogen": 0}, "what": "one cell of amorphous Zr₀.₉Si₀.₁O₂", "formula": "Zr30O66Si3", "method": "Quenched from the melt with the learned potential PET-MAD, which also gave the vibrations, and relaxed with its cell in r²SCAN (our DFT code). The gap with vibrations is from one snapshot, so its difference from the gap at rest is noisy. A gap is at Γ. It passes over one filled level for every 20 anions, and up to as many empty ones that are spread over fewer than ten atoms. The optical permittivity is from r²SCAN in VASP.", "check_against_measurements": {"summary": "This method failed its check, against internal photoemission from one group on 12 channels and photoemission from seven groups on silicon. Between channels, a change in the insulator's conduction edge over the channel's valence edge was 0.68 eV off (root mean square), where 0.5 was allowed and predicting no change gives 0.70. A change of insulator was 0.69 eV off for electrons, against 0.64, and 0.87 for holes, against 0.92. Without silica, both were about twice as far off as predicting no change. Against internal photoemission, the conduction edges of insulators other than silica lay 0.5 eV too low on silicon, on average, and 0.5 eV too high on germanium. Barriers for holes were 0.7 eV too high on average, and Al₂O₃'s and HfO₂'s on silicon 0.9 to 2.3 eV too high. Nine of the alloy channels weren't compared, SiGe among them. The channel's gap, which the barrier for electrons subtracts, is unchecked, as are the density, the permittivity and the bonds.", "properties": {}}, "caveats": ["By our own rule, a cell is partly crystallised if its cations' strongest Bragg peak is over half a perfect crystal's. Glassy ones have 0.15 to 0.4 of it, and some lie between.", "The hybrid's gaps of these glasses can miss those of real films by about 2 eV either way. Silica's is 9.9 eV against a measured 8.9 (Afanas'ev and Stesmans, 2000)."], "quench_ps": 13.8, "partly_crystallised": false, "density_g_cm3": 4.992, "optical_permittivity_zz": 4.252, "gap_ev": {"r2scan": 4.206, "hse06": 5.305, "dielectric_dependent_pbe0": 5.933, "dielectric_dependent_pbe0_with_vibrations": 5.699}, "cations": {"Si": {"anions_around": 4.0, "median_bond_angstrom": 1.627}, "Zr": {"anions_around": 6.3, "median_bond_angstrom": 2.117}}, "largest_force_left_ev_angstrom": 0.052, "structure_from_learned_potential": {"lattice_angstrom": [[10.893, 0.0, 0.0], [0.0, 10.893, 0.0], [0.0, 0.0, 10.893]], "sites_fractional": [["Si", 0.8951, 0.4843, 0.9735], ["Zr", 0.4442, 0.0549, 0.1787], ["Si", 0.7191, 0.2895, 0.061], ["Zr", 0.3121, 0.0167, 0.4366], ["Zr", 0.159, 0.9025, 0.177], ["O", 0.1449, 0.0837, 0.1444], ["O", 0.3478, 0.1563, 0.3237], ["Zr", 0.6791, 0.2578, 0.6093], ["O", 0.7907, 0.6524, 0.6556], ["O", 0.8257, 0.5936, 0.4167], ["O", 0.6044, 0.7097, 0.9554], ["O", 0.796, 0.5725, 0.0389], ["O", 0.2522, 0.5584, 0.133], ["Zr", 0.6629, 0.6214, 0.5141], ["O", 0.3159, 0.827, 0.7048], ["O", 0.4654, 0.9649, 0.5379], ["O", 0.5248, 0.2237, 0.5127], ["O", 0.1844, 0.4974, 0.3655], ["Zr", 0.2386, 0.1211, 0.9713], ["O", 0.8645, 0.3364, 0.0196], ["O", 0.9815, 0.0138, 0.5293], ["O", 0.0386, 0.5155, 0.6035], ["Zr", 0.9695, 0.2753, 0.8213], ["O", 0.3224, 0.6969, 0.9285], ["Zr", 0.9051, 0.1227, 0.4117], ["O", 0.4641, 0.6868, 0.1692], ["Zr", 0.9753, 0.6557, 0.702], ["Zr", 0.2349, 0.3092, 0.3364], ["O", 0.9415, 0.66, 0.2107], ["O", 0.561, 0.6891, 0.6737], ["O", 0.5658, 0.9418, 0.0934], ["O", 0.0932, 0.8087, 0.018], ["O", 0.3532, 0.9226, 0.2745], ["O", 0.6429, 0.5457, 0.2883], ["O", 0.623, 0.3589, 0.9755], ["Zr", 0.9097, 0.7703, 0.0492], ["Zr", 0.7498, 0.9917, 0.1631], ["O", 0.6004, 0.0554, 0.2915], ["O", 0.8798, 0.7196, 0.866], ["O", 0.0685, 0.2109, 0.9699], ["Zr", 0.4535, 0.8139, 0.0032], ["O", 0.1288, 0.6327, 0.8133], ["O", 0.4738, 0.9147, 0.8538], ["O", 0.3996, 0.18, 0.0494], ["Zr", 0.7499, 0.0625, 0.843], ["Zr", 0.6423, 0.6362, 0.1372], ["Zr", 0.701, 0.7448, 0.7966], ["O", 0.1537, 0.9223, 0.3848], ["Zr", 0.3825, 0.6777, 0.6241], ["O", 0.3082, 0.9437, 0.047], ["O", 0.5346, 0.3683, 0.7031], ["Zr", 0.226, 0.5255, 0.947], ["O", 0.8115, 0.9272, 0.9961], ["O", 0.6528, 0.4314, 0.5084], ["O", 0.191, 0.9993, 0.8389], ["O", 0.1423, 0.3894, 0.8283], ["O", 0.1703, 0.7211, 0.2718], ["Zr", 0.4502, 0.3921, 0.5247], ["Zr", 0.7798, 0.4193, 0.3415], ["O", 0.3445, 0.1755, 0.8148], ["O", 0.4711, 0.6003, 0.4692], ["O", 0.6832, 0.7925, 0.4418], ["O", 0.7154, 0.1427, 0.0257], ["O", 0.7448, 0.785, 0.183], ["O", 0.8074, 0.9594, 0.353], ["Zr", 0.8658, 0.7692, 0.3472], ["Zr", 0.3493, 0.5943, 0.3], ["Zr", 0.1648, 0.3994, 0.6479], ["O", 0.8729, 0.1329, 0.2169], ["O", 0.7193, 0.9115, 0.7455], ["O", 0.3722, 0.4271, 0.9186], ["O", 0.3261, 0.5063, 0.6499], ["O", 0.0583, 0.2332, 0.6674], ["O", 0.9435, 0.4012, 0.2501], ["O", 0.0147, 0.7443, 0.4674], ["O", 0.2445, 0.0475, 0.6056], ["O", 0.9347, 0.0768, 0.811], ["O", 0.8238, 0.2831, 0.4656], ["Zr", 0.0784, 0.5345, 0.2166], ["Zr", 0.4847, 0.2986, 0.865], ["Si", 0.1477, 0.7745, 0.4125], ["Zr", 0.0164, 0.2353, 0.1552], ["O", 0.903, 0.4668, 0.8274], ["O", 0.2765, 0.3081, 0.5233], ["O", 0.4006, 0.418, 0.3333], ["O", 0.0319, 0.5192, 0.0247], ["O", 0.5781, 0.1267, 0.7615], ["O", 0.7853, 0.2435, 0.7699], ["Zr", 0.1892, 0.8087, 0.8468], ["Zr", 0.0665, 0.0284, 0.6821], ["O", 0.0523, 0.8347, 0.7126], ["Zr", 0.6381, 0.9763, 0.4547], ["O", 0.9668, 0.8879, 0.2001], ["Zr", 0.4074, 0.0203, 0.7241], ["O", 0.1647, 0.3464, 0.1687], ["O", 0.2733, 0.7241, 0.4733], ["O", 0.7411, 0.0862, 0.549], ["O", 0.0704, 0.2049, 0.3505], ["O", 0.7027, 0.3198, 0.203]]}, "structure_after_r2scan": {"lattice_angstrom": [[10.887, -0.132, 0.039], [-0.132, 10.897, 0.035], [0.039, 0.035, 10.872]], "sites_fractional": [["Si", 0.8939, 0.4862, 0.9722], ["Zr", 0.4467, 0.0583, 0.1773], ["Si", 0.7188, 0.2882, 0.0602], ["Zr", 0.3173, 0.0205, 0.4378], ["Zr", 0.1605, 0.9044, 0.1796], ["O", 0.1433, 0.0839, 0.1433], ["O", 0.348, 0.1593, 0.3187], ["Zr", 0.6748, 0.255, 0.6096], ["O", 0.792, 0.6489, 0.6577], ["O", 0.8258, 0.5901, 0.4179], ["O", 0.6014, 0.7113, 0.9562], ["O", 0.7943, 0.5724, 0.0362], ["O", 0.2507, 0.5629, 0.133], ["Zr", 0.6646, 0.6167, 0.517], ["O", 0.3189, 0.8271, 0.7045], ["O", 0.4661, 0.9616, 0.5378], ["O", 0.5137, 0.22, 0.5205], ["O", 0.1829, 0.4956, 0.3642], ["Zr", 0.2379, 0.1208, 0.9708], ["O", 0.8644, 0.3373, 0.0187], ["O", 0.9781, 0.0149, 0.5297], ["O", 0.0388, 0.5147, 0.6027], ["Zr", 0.9698, 0.2759, 0.8207], ["O", 0.3212, 0.699, 0.9297], ["Zr", 0.9038, 0.1239, 0.4118], ["O", 0.4653, 0.6889, 0.1722], ["Zr", 0.9764, 0.6538, 0.7002], ["Zr", 0.236, 0.3102, 0.3316], ["O", 0.9399, 0.6597, 0.21], ["O", 0.5623, 0.6861, 0.6765], ["O", 0.5667, 0.9432, 0.0935], ["O", 0.0958, 0.8104, 0.0194], ["O", 0.3551, 0.9253, 0.2755], ["O", 0.645, 0.5428, 0.2855], ["O", 0.6244, 0.3576, 0.9745], ["Zr", 0.9124, 0.7727, 0.0493], ["Zr", 0.7487, 0.9902, 0.1634], ["O", 0.6003, 0.052, 0.2938], ["O", 0.8826, 0.7218, 0.8662], ["O", 0.0679, 0.2094, 0.9686], ["Zr", 0.4531, 0.8154, 0.0052], ["O", 0.1307, 0.6334, 0.811], ["O", 0.4698, 0.9195, 0.857], ["O", 0.4016, 0.1821, 0.0458], ["Zr", 0.7484, 0.0618, 0.8423], ["Zr", 0.6413, 0.6354, 0.1369], ["Zr", 0.7036, 0.7406, 0.7988], ["O", 0.1581, 0.9225, 0.3904], ["Zr", 0.3847, 0.6779, 0.6252], ["O", 0.3104, 0.9476, 0.0499], ["O", 0.5359, 0.3701, 0.7039], ["Zr", 0.2252, 0.527, 0.9473], ["O", 0.814, 0.9276, 0.998], ["O", 0.649, 0.4265, 0.5045], ["O", 0.1892, 0.9996, 0.8393], ["O", 0.1409, 0.3903, 0.8263], ["O", 0.1698, 0.7227, 0.2748], ["Zr", 0.4484, 0.3904, 0.5266], ["Zr", 0.7789, 0.4174, 0.3405], ["O", 0.3448, 0.177, 0.8128], ["O", 0.4729, 0.6017, 0.4706], ["O", 0.6869, 0.7864, 0.4434], ["O", 0.7148, 0.1416, 0.0252], ["O", 0.7454, 0.7844, 0.1842], ["O", 0.8076, 0.9576, 0.3523], ["Zr", 0.8673, 0.7685, 0.3473], ["Zr", 0.3483, 0.5968, 0.302], ["Zr", 0.1641, 0.3998, 0.6447], ["O", 0.8713, 0.1332, 0.2167], ["O", 0.7178, 0.9088, 0.7482], ["O", 0.3716, 0.4305, 0.9198], ["O", 0.3281, 0.5038, 0.6505], ["O", 0.0579, 0.2335, 0.666], ["O", 0.9434, 0.4007, 0.2487], ["O", 0.0147, 0.7428, 0.4702], ["O", 0.2461, 0.0487, 0.6055], ["O", 0.9333, 0.0768, 0.8095], ["O", 0.8226, 0.2827, 0.4656], ["Zr", 0.0767, 0.5369, 0.2169], ["Zr", 0.4816, 0.3024, 0.8675], ["Si", 0.1494, 0.7744, 0.4161], ["Zr", 0.0166, 0.2354, 0.153], ["O", 0.904, 0.4687, 0.8262], ["O", 0.2729, 0.3082, 0.5193], ["O", 0.4, 0.422, 0.3324], ["O", 0.0306, 0.5226, 0.0244], ["O", 0.5796, 0.127, 0.76], ["O", 0.7863, 0.2425, 0.766], ["Zr", 0.1898, 0.8094, 0.8453], ["Zr", 0.0664, 0.0283, 0.6811], ["O", 0.0546, 0.835, 0.7103], ["Zr", 0.6389, 0.9676, 0.4543], ["O", 0.9704, 0.8866, 0.2046], ["Zr", 0.4096, 0.0227, 0.7233], ["O", 0.1655, 0.3486, 0.1643], ["O", 0.2734, 0.7206, 0.4746], ["O", 0.7355, 0.0845, 0.5471], ["O", 0.0692, 0.2062, 0.3481], ["O", 0.7009, 0.3164, 0.2025]]}, "run_times": ["r²SCAN and HSE06 on the channel's crystal in our DFT code (8 atoms): 49 s on 16 vCPUs (AMD EPYC).", "melt, quench and vibrations of the glass with PET-MAD, 6 runs (99 atoms): 1,009 to 1,249 s each on 4 vCPUs (Intel Xeon).", "r²SCAN relaxation of the glass in our DFT code, 6 runs (99 atoms): 98 to 351 s each on 16 vCPUs (AMD EPYC, Intel Xeon).", "levels of the glass in our DFT code, once with HSE06 and twice with dielectric-dependent PBE0, 6 runs (99 atoms): 183 to 368 s each on 16 vCPUs (AMD EPYC).", "melt and quench of the insulator on the channel with PET-MAD, 10 runs (220 atoms): 783 to 2,062 s each on 16 vCPUs (AMD EPYC, Intel Xeon).", "r²SCAN relaxation of the stack in our DFT code, 10 runs (220 atoms): 161 to 301 s each on 16 vCPUs (AMD EPYC)."]}